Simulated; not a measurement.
{"formula": "La2MgNiO6", "space_group": "C2/m", "property": "electric field gradients and quadrupole couplings", "method": {"name": "r²SCAN+U (U = 2.4 eV on Ni)", "program": "our DFT code", "known_error": "In our tests on 74 crystals, none a known magnet or with a U, 83 quadrupole couplings lay typically 10% from the measured ones, but small ones can be far off, and in four salts with nearly degenerate d orbitals Fe's Mössbauer splittings were mostly 1.6 to 3 times too large."}, "notes": ["The gradients are for atoms at rest. Vzz is the tensor's principal value of largest size. A coupling is the size of eQVzz/h, for the isotope's tabulated quadrupole moment Q (Stone, IAEA, INDC(NDS)-0833, 2021). A site's number counts its element's sites in the structure's order.", "The gradient at Ni is less sure than the known error says. In our repeats of gradients over 0.3 × 10²¹ V/m² that passed our other checks, our DFT code's and VASP's sizes differed by over a quarter at 17 of 48 sites of Ni and 12 of 44 of Ir, against 4% of all others.", "The remaining notes are on the crystal's structure and ground state.", "In a compound of low-spin Fe, Co or Ni without moments, the gap in r²SCAN+U can be too wide as well as too narrow."], "caution": "Some of these results are doubtful; see the notes after them.", "values": {"sites": {"La": {"Vzz_1e21_V_per_m2": -6.29, "asymmetry": 0.81, "Vzz_axis": "along c (towards a neighbouring O)", "isotope": "139La", "quadrupole_coupling_size_MHz": 31.3, "highest_NQR_line_MHz": 6.24}, "Mg": {"Vzz_1e21_V_per_m2": 0.176, "asymmetry": 0.35, "isotope": "25Mg", "quadrupole_coupling_size_MHz": 0.846, "highest_NQR_line_MHz": 0.248}, "Ni": {"Vzz_1e21_V_per_m2": -0.34, "asymmetry": 0.44, "isotope": "61Ni", "quadrupole_coupling_size_MHz": 1.34, "highest_NQR_line_MHz": 0.69}, "O1": {"Vzz_1e21_V_per_m2": 9.95, "asymmetry": 0.1, "isotope": "17O", "quadrupole_coupling_size_MHz": 6.16, "highest_NQR_line_MHz": 1.84}, "O2": {"Vzz_1e21_V_per_m2": 9.84, "asymmetry": 0.02, "isotope": "17O", "quadrupole_coupling_size_MHz": 6.09, "highest_NQR_line_MHz": 1.83}}}, "structure": {"cell": {"a": 9.404, "b": 5.417, "c": 5.49, "beta": 125.39}, "sites": [["La", "4i", 0.2491, 0, 0.7461], ["Mg", "2a", 0, 0, 0], ["Ni", "2d", 0, 0.5, 0.5], ["O", "4i", 0.2603, 0, 0.2005], ["O", "8j", 0.032, 0.2585, 0.2935]], "relaxed_in": "r²SCAN+U (U = 2.4 eV on Ni)", "starting_structure": "a calculated one from the Alexandria database"}, "ground_state": {"method": "r²SCAN+U", "program": "our DFT code", "energy_above_hull_meV_per_atom": 0, "magnetic_order": "none"}, "notes_on_the_results": {"notes": ["Where the asymmetry is near 1, Vzz's sign and axis say little."]}, "run_times": {"this_property": ["Our DFT code, r²SCAN+U single point with electric field gradients (10 atoms, 7×7×7 k-mesh): 22 s on 4 vCPUs (AMD EPYC)."]}}